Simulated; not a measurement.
{"formula": "La2IrCu3Sn4", "space_group": "P-4m2", "property": "Bader charges", "method": {"name": "r²SCAN, with Bader's analysis of the density", "program": "our DFT code", "known_error": "In our tests on over 100 crystals, our DFT code's and VASP's mean charges of an element differed by 0.01 e in the median, and by about 0.3 e at most, in perchlorates, where our DFT code's match a calculation with all the electrons."}, "notes": ["Sites are numbered by element in the order of the structure's list, and are given only where an element's atoms differ by 0.05 e or more.", "A Bader charge is not an oxidation state: in a salt it's usually smaller, and in an alloy it also counts how the atoms share the space.", "Our own script averages the atoms' charges, and gives any maximum of the density on a bond between two like atoms of a non-metal or metalloid to those atoms.", "Electrons between the atoms, as in an electride, count as an atom's unless the density has a maximum there.", "The values leave out spin–orbit coupling."], "values": {"mean_charges_e": {"La": 1.55, "Ir": -1.35, "Cu": -0.4, "Sn": -0.13}, "charges_of_unlike_sites_e": {"Cu1": -0.24, "Cu2": -0.49, "Sn1": -0.22, "Sn2": -0.21, "Sn3": -0.05}, "mean_basin_volumes_Å3": {"La": 23.2, "Ir": 24.9, "Cu": 16.9, "Sn": 23.7}}, "structure": {"cell": {"a": 4.525, "c": 10.586}, "sites": [["La", "2g", 0, 0.5, 0.2381], ["Ir", "1a", 0, 0, 0], ["Cu", "1b", 0.5, 0.5, 0], ["Cu", "2g", 0, 0.5, 0.6316], ["Sn", "1c", 0.5, 0.5, 0.5], ["Sn", "1d", 0, 0, 0.5], ["Sn", "2g", 0, 0.5, 0.8724]], "relaxed_in": "r²SCAN", "starting_structure": "a calculated one from the Alexandria database"}, "ground_state": {"method": "r²SCAN", "program": "our DFT code", "energy_above_hull_meV_per_atom": 54, "magnetic_order": "none"}, "run_times": {"this_property": ["Our DFT code, r²SCAN single point with Bader charges (10 atoms, 384 k-points): 52 s on 4 vCPUs (AMD EPYC)."]}}